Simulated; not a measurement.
{"formula": "MgIr3(SO4)6", "space_group": "R3", "property": "relaxed structure and formation energy", "method": {"name": "r²SCAN", "program": "Our DFT code, and our DFT code for spin–orbit coupling, in r²SCAN's locally collinear form", "known_error": "On oxides and halides in our tests, it missed measured formation enthalpies by 0.07 eV per atom and volumes by 1% on average. Its competing phases and elements may have used any of our builds. Put on one zero, their energies agreed within 0.13 meV per atom in nine of ten, but about one magnetic run in fifty ended in another state."}, "notes": ["A learned potential took the relaxation's first steps, and DFT finished it. No distortion of lower symmetry was looked for, except any that an order of spins or orbitals brings, so the crystal may be unstable against one.", "The hull is built from a list of measured and predicted phases of these elements, in the same method. Most of those were relaxed by a learned potential and then loosely by DFT, which in a few left the potential's cell as it was.", "In our tests the cohesive energies of 22 transition metals missed by 0.4 eV per atom on average, and a compound carries its elements' errors in proportion.", "The states at the Fermi level are averaged over about 0.1 eV.", "A label such as Ir1 counts that element's sites, in the structure's order.", "Our list of phases has no other structure of this formula, so none was compared.", "Without a U, r²SCAN can turn an insulating oxide or halide with moments into a metal.", "r²SCAN can give a metal moments that are too large, or that the real one lacks, and can choose the wrong order."], "caution": "Some of these results are doubtful; see the notes after them.", "values": {"formation_energy_eV_per_atom": -1.297, "energy_above_hull_meV_per_atom": 0, "cohesive_energy_eV_per_atom": 4.5, "band_gap_eV": 0.0, "states_at_fermi_level_per_eV_per_atom": 0.26, "unenhanced_sommerfeld_coefficient_mJ_per_K2_per_mol_of_atoms": 0.6, "density_g_per_cm3": 4.58, "volume_Å3_per_atom": 12.56, "magnetic_order": "ferromagnetic", "kind_of_order_is_decided_in_this_method": true, "net_moment_μB_per_formula_unit": 1.0, "formation_energy_with_spin_orbit_eV_per_atom": -1.308, "band_gap_with_spin_orbit_eV": 0.0, "states_at_fermi_level_with_spin_orbit_per_eV_per_atom": 0.36, "dimensions_of_bonding": 3, "is_polar": true, "nearest_neighbours_Å": {"S–O": 1.44, "Ir–O": 1.99, "Mg–O": 2.04}, "neighbours": {"Mg": "6 O (3 at 2.04 and 3 at 2.05 Å) [MgO₆ octahedron, angles 84 to 102°]", "Ir1 and Ir3": "6 O at 2.03 to 2.05 Å [IrO₆ octahedron, angles 83 to 97°]", "Ir2": "6 O (3 at 1.99 and 3 at 2.02 Å) [IrO₆ octahedron]", "S1 and S2": "4 O at 1.44 to 1.51 Å", "O1 and O2": "1 S at 1.44 Å and 1 Mg at 2.04 to 2.05 Å", "O3, O4, O5, O6, O7 and O8": "1 S at 1.48 to 1.51 Å and 1 Ir at 1.99 to 2.05 Å (S–O–Ir 130 to 149°)"}, "lowest_mixture_of_other_formulas": [{"formula": "Ir2(SO4)3", "space_group": "R-3", "share_of_atoms": 0.5, "formation_energy_eV_per_atom": -1.094, "structure_is_by_analogy": true}, {"formula": "MgS2O7", "space_group": "P-1", "share_of_atoms": 0.294, "formation_energy_eV_per_atom": -1.793, "structure_is_from": "the Materials Project"}, {"formula": "SO3", "space_group": "P2_1/c", "share_of_atoms": 0.118, "formation_energy_eV_per_atom": -1.117, "structure_is_from": "the Materials Project"}, {"formula": "IrO2", "space_group": "P4_2/mnm", "share_of_atoms": 0.088, "formation_energy_eV_per_atom": -0.949, "structure_is_from": "the Materials Project"}], "energy_above_that_mixture_meV_per_atom": -7}, "structure": {"cell": {"a": 8.137, "c": 22.335}, "sites": [["Mg", "3a", 0, 0, 0.0001], ["Ir", "3a", 0, 0, 0.2063], ["Ir", "3a", 0, 0, 0.5128], ["Ir", "3a", 0, 0, 0.714], ["S", "9b", 0.0006, 0.2966, 0.6075], ["S", "9b", 0.043, 0.6683, 0.7764], ["O", "9b", 0.0102, 0.8041, 0.0545], ["O", "9b", 0.0558, 0.2218, 0.9443], ["O", "9b", 0.0947, 0.2355, 0.5613], ["O", "9b", 0.0955, 0.535, 0.9259], ["O", "9b", 0.1184, 0.4555, 0.333], ["O", "9b", 0.1685, 0.7185, 0.4372], ["O", "9b", 0.1866, 0.7627, 0.8253], ["O", "9b", 0.1967, 0.762, 0.1267]], "relaxed_in": "r²SCAN", "before_relaxation": {"source": "a guess, made by putting other elements into another crystal's structure, and relaxing or resizing it with learned potentials", "space_group": "R3", "cell": {"a": 8.224, "c": 22.254}, "sites": [["Mg", "3a", 0, 0, 0], ["Ir", "3a", 0, 0, 0.2069], ["Ir", "3a", 0, 0, 0.5115], ["Ir", "3a", 0, 0, 0.7143], ["S", "9b", 0.0016, 0.2951, 0.6074], ["S", "9b", 0.0445, 0.6694, 0.7761], ["O", "9b", 0.0032, 0.8009, 0.0538], ["O", "9b", 0.0496, 0.2194, 0.9453], ["O", "9b", 0.092, 0.2341, 0.5609], ["O", "9b", 0.0951, 0.531, 0.9259], ["O", "9b", 0.1226, 0.4558, 0.3333], ["O", "9b", 0.1661, 0.7133, 0.4378], ["O", "9b", 0.1856, 0.759, 0.8256], ["O", "9b", 0.1929, 0.7591, 0.1249]]}}, "notes_on_the_results": {"notes": ["The values with spin–orbit coupling rest on a further run, with no atom moved and the spins started along c. All the others leave it out. In our tests on six compounds, our DFT code and VASP differed by 0.01 eV per atom on average in the coupling's effect on the formation energy. The states vary steeply with energy near the Fermi level, so their average can be far from the density at that level itself.", "Through its 6 O, Mg shares corners with 6 S. Through its 6 O, each Ir shares corners with 6 S. Through its 4 O, each S shares corners with 1 Mg and 3 Ir.", "The formation energy is relative to hcp Mg, fcc Ir, orthorhombic S₈ and O₂ molecules.", "The relaxed crystal is itself among the listed phases, one built by analogy with a form of MgCr₃S₆O₂₄.", "The Ir ions lie on a symmetry axis and, by a rough count from the net moment, may have their d level partly filled. Uniform strains that split it led to no clearly lower state, but no run started from a Jahn–Teller distortion that alternates from ion to ion. So r²SCAN could have missed a gap that needs such a distortion, or an order of the orbitals or charges.", "Its Fermi level lies less than 0.1 eV below a gap of about 2.4 eV, with 1 hole between them for every 34 atoms. A functional without exact exchange, or a high symmetry, can spread out a carrier that the real crystal traps.", "Spin–orbit coupling takes its largest spin moment from 0.28 to 0.08 μB.", "With spin–orbit coupling, Ir's spin density can point many ways within each atom, and r²SCAN has no unique form for that. The run with it takes the locally collinear form, which follows the spin's direction at each point. The gap and Ir's spin can depend strongly on that choice, and on the code. The projected form, which is our DFT code's default and takes only the spin along one axis, tends to give narrower gaps, and the multicollinear form wider ones. None is known to be the most accurate. We haven't tested this form's energies or densities of states against another code."]}, "run_times": {"relaxation_and_ground_state": ["The learned potential PET-MAD, first guess at the structure, which DFT may not use (34 atoms): 17 s on 4 vCPUs (AMD EPYC).", "Our DFT code, r²SCAN single point, 14 runs: from 10 s (34 atoms, 4×4×4 k-mesh, light settings) to 78 s (68 atoms, 32 k-points, spin-polarised, light settings) on 16 vCPUs (AMD EPYC), summing to 7.1 min.", "Our DFT code, r²SCAN relaxation, 3 runs (34 atoms, spin-polarised): from 68 s (98 k-points, 7 steps) to 4.5 min (120 k-points, 9 steps) on 16 vCPUs (AMD EPYC), summing to 8.6 min.", "Our DFT code, r²SCAN single point with band energies, 2 runs (34 atoms, 6×6×6 k-mesh, spin-polarised): 73 s (bands at 47 k-points) and 2.4 min (bands at 90 k-points) on 16 vCPUs (AMD EPYC).", "Our DFT code, r²SCAN single point (34 atoms, 6×6×6 k-mesh, spin-polarised): 1.7 min on 16 vCPUs (AMD EPYC).", "Our DFT code, r²SCAN single point (34 atoms, 6×6×6 k-mesh, spin-polarised): 35 s on 16 vCPUs (AMD EPYC).", "Our DFT code, r²SCAN single point (34 atoms, 4×4×4 k-mesh, with the density of states on a finer mesh, spin-polarised): 2.2 min on 16 vCPUs (Intel Xeon).", "Our DFT code, r²SCAN+SOC single point (34 atoms, 4×4×4 k-mesh, with the density of states on a finer mesh): 6.6 min on 16 vCPUs (Intel Xeon).", "Together these used 8.1 vCPU-hours."]}}